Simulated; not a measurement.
{"formula": "SrNi4Sn2", "space_group": "I4/mcm", "property": "vacancy", "of": {"defect": "Sr vacancy", "charge": 0}, "method": {"name": "r²SCAN supercell, relaxed in a fixed cell", "program": "dft", "known_error": "In 25 pure metals the vacancy's energy was 0.3 eV from the measured one on average and up to 1.1 eV off; no alloy or metallic compound was checked, and of magnetic compounds only two oxides, whose O vacancies were 0.3 and 0.9 eV too high."}, "notes": ["It is in a supercell of 56 atoms that repeats every 11.0 Å.", "In the compound the chemical potential of Sr is at most its element's, and wherever it is lower, the vacancy costs less by as much.", "The values leave out spin–orbit coupling."], "values": {"formation_energy_with_its_atom_put_in_its_element_eV": 2.73, "the_same_with_no_atom_moved_eV": 2.87, "element_as": "fcc Sr (space group Fm-3m, ferromagnetic in r²SCAN, unlike the real metal; the moments lower that metal by about 8 meV per Sr atom)", "change_of_net_moment_muB": 0.0}, "structure": {"cell": {"a": 7.839, "c": 7.718}, "sites": [["Sr", "4a", 0, 0, 0.25], ["Ni", "16l", 0.1345, 0.6345, 0.1615], ["Sn", "8h", 0.3392, 0.8392, 0]], "relaxed_in": "r²SCAN", "starting_structure": "a calculated one from the Materials Project"}, "ground_state": {"method": "r²SCAN", "program": "dft", "energy_above_hull_meV_per_atom": 17, "magnetic_order": "none"}, "notes_on_the_results": {"notes": ["Relaxing moves the nearest atoms: 8 Ni by 0.01 Å inwards; 8 Sn by 0.03 Å inwards.", "A learned potential (PET-OMat) gave DFT its first guess, and found no other low minimum by pushing the atoms around this vacancy."]}, "run_times": {"this_property": ["The learned potential PET-OMat, relaxations of a supercell with a vacancy (55 atoms, 1 defect position): 28 s on 16 vCPUs (AMD EPYC).", "r²SCAN relaxation in a fixed cell, 2 runs (16 k-points, 4 steps): 27 s (56 atoms) and 30 s (55 atoms) on 16 vCPUs (AMD EPYC).", "r²SCAN single point, 4 runs: from 11 s (14 atoms, 576 k-points) to 95 s (55 atoms, 144 k-points) on 16 vCPUs (AMD EPYC), summing to 3.3 min.", "r²SCAN single point, 2 runs: 10 s (14 atoms, 4×4×4 k-mesh) and 51 s (55 atoms, 16 k-points) on 4 vCPUs (AMD EPYC).", "Together these used 79 vCPU-minutes.", "Its runs, timed or not, include those on the perfect crystal, but not any shared ones behind its element's energy."]}}